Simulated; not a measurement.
{"formula": "Mg4B6O12Se", "space_group": "I-43m", "property": "refractive index and optical absorption", "method": {"name": "r²SCAN by independent particles, moved to HSE06's gap, without excitons, local fields, phonons or spin–orbit coupling", "program": "dft", "known_error": "In our tests on 54 crystals with direct gaps over 1.2 eV, it missed the refractive index measured below the gap by 3% on average, while Abbe numbers were about a quarter too high, and absorption near the edge was often only half the measured."}, "notes": ["The onsets share the error of HSE06's gap. In our tests on 19 crystals other than halides to which it gave over 6 eV, HSE06 missed the measured gap, mostly an edge of absorption, by 0.65 eV on average, and was usually too narrow.", "The remaining notes are on the crystal's structure and ground state.", "The gap in r²SCAN is typically 20 to 30% too narrow, by our tests."], "caution": "Some of these results are doubtful; see the notes after them.", "values": {"refractive_index_at_long_wavelengths": 1.7, "electronic_permittivity": 2.89, "refractive_index_at_589_nm": 1.72, "abbe_number": 60, "onset_of_direct_absorption_at_1_per_μm_eV": 6.84, "onset_above_band_gap_eV": 0.01, "onset_of_direct_absorption_at_10_per_μm_eV": 7.49, "direct_absorption_at_589_nm_per_μm": 0, "efficiency_of_an_ideal_solar_cell_0.5_μm_thick_by_direct_absorption_percent": 0.0}, "structure": {"cell": {"a": 7.729}, "sites": [["Mg", "8c", 0.1868, 0.1868, 0.1868], ["B", "12d", 0.25, 0.5, 0], ["O", "24g", 0.1461, 0.1461, 0.4339], ["Se", "2a", 0, 0, 0]], "relaxed_in": "r²SCAN", "starting_structure": "a guess, made by putting other elements into another crystal's structure, and relaxing or resizing it with learned potentials"}, "ground_state": {"method": "r²SCAN", "program": "dft", "energy_above_hull_meV_per_atom": 0, "magnetic_order": "none"}, "notes_on_the_results": {"notes": ["Every transition is moved up by 0.74 eV, which makes the least direct gap 6.82 eV, as in HSE06. That is also its band gap.", "The transition across r²SCAN's least direct gap, at Γ, is allowed: its Kane energy 2|p|²/m is 6.70 eV, as a mean over polarisations. That is summed over the 3 transitions within about 0.03 eV of the lowest.", "Up to 14 eV, the mean ε₂, smoothed, has peaks of 2.2 at 8.3 eV, 5.9 at 9.1 eV, 7.7 at 9.5 eV and 2.0 at 10.5 eV.", "Spin–orbit coupling, which is left out, narrows the band gap by 0.07 eV, and may move the onsets by as much."]}, "run_times": {"this_property": ["HSE06 single point with band energies (23 atoms, 3×3×3 k-mesh, bands at 3 k-points): 31 s on 16 vCPUs (AMD EPYC).", "r²SCAN single point with independent-particle optics, 2 runs (23 atoms, 5×5×5 k-mesh): 15 s (1 k-point for the optics, 41 empty bands) and 1.8 min (60 empty bands) on 4 vCPUs (AMD EPYC).", "Together these used 17 vCPU-minutes."]}}